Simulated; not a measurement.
{"formula": "KCuF3", "space_group": "P4/mbm", "property": "refractive index and optical absorption", "method": {"name": "r²SCAN by independent particles, moved to HSE06's gap, without excitons, local fields, phonons or spin–orbit coupling", "program": "dft", "known_error": "We have no test on magnets, and in our tests on 54 other crystals with direct gaps over 1.2 eV, it missed the refractive index measured below the gap by 3% on average."}, "notes": ["The onsets share the error of HSE06's gap. In our tests on 44 magnetic insulators of 3d metals, HSE06 missed the measured gap, mostly an edge of absorption, by 0.7 eV on average, and was usually too wide.", "The remaining notes are on the crystal's structure and ground state.", "r²SCAN can choose the wrong magnetic order, or give one to a crystal that really has none."], "caution": "Some of these results are doubtful; see the notes after them.", "structure": {"cell": {"a": 5.827, "c": 3.907}, "sites": [["K", "2a", 0, 0, 0], ["Cu", "2c", 0, 0.5, 0.5], ["F", "2d", 0, 0.5, 0], ["F", "4h", 0.2288, 0.7288, 0.5]], "relaxed_in": "r²SCAN", "starting_structure": "a calculated one from the Materials Project"}, "values": {"refractive_index_at_long_wavelengths": 1.65, "electronic_permittivity": 2.71, "refractive_index_at_589_nm": 1.69, "refractive_index_at_589_nm_by_polarisation": {"across c": 1.71, "along c": 1.66}, "birefringence_at_long_wavelengths": 0.028, "birefringence_at_589_nm": 0.045, "abbe_number": 17, "onset_of_direct_absorption_at_1_per_μm_eV": 4.46, "onset_above_band_gap_eV": 0.04, "onset_of_direct_absorption_at_10_per_μm_eV": 4.46, "direct_absorption_at_589_nm_per_μm": 0, "efficiency_of_an_ideal_solar_cell_0.5_μm_thick_by_direct_absorption_percent": 0.0}, "ground_state": {"method": "r²SCAN", "program": "dft", "energy_above_hull_meV_per_atom": 0, "magnetic_order": "antiferromagnetic"}, "notes_on_the_results": {"notes": ["Every transition is moved up by 3.12 eV, which makes the least direct gap 4.46 eV, as in HSE06. The band gap in HSE06 is 4.43 eV, and without phonons nothing is absorbed between the two.", "The transition across r²SCAN's least direct gap is weak: its Kane energy 2|p|²/m is 0.16 eV, as a mean over polarisations (0.24 across c and 0.00 along c). No transition at that point up to 3.0 eV higher has a mean Kane energy of 1 eV. But absorption is strong just above that gap, so the transition across the least direct gap doesn't describe the edge.", "The polarisations' onsets lie close together: their spread, from where one reaches 1 per μm to where all do, is 0.02 eV.", "Up to 11 eV, the mean ε₂, smoothed, has 5 peaks, of which the lowest in energy and the most prominent are 7.0 at 4.6 eV, 2.4 at 5.3 eV, 0.44 at 7.9 eV and 1.1 at 9.3 eV.", "The shift exceeds the gap that it corrects, so the strength of the absorption near the edge is uncertain. Where that absorption is strong, the index is uncertain too, even at long wavelengths. In a magnet one shift for all transitions is crude, and those within an ion's own shell, which colour many such crystals, are missing.", "The remaining notes are on the crystal's structure and ground state.", "Without a U, the gap in r²SCAN of a compound with moments on an open d shell can be several times too narrow."]}, "run_times": {"this_property": ["HSE06 single point with band energies (20 atoms, 32 k-points, bands at 2 k-points, spin-polarised): 33 s on 16 vCPUs (AMD EPYC).", "r²SCAN single point with independent-particle optics, 2 runs (20 atoms, 150 k-points, spin-polarised): 22 s (1 k-point for the optics, 26 empty bands) and 6.3 min (59 empty bands) on 16 vCPUs (AMD EPYC).", "Together these used 1.9 vCPU-hours."]}}